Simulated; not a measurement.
{"formula": "C10H7ClN4", "space_group": "P-1", "property": "electric field gradients and quadrupole couplings", "method": {"name": "r²SCAN+rVV10", "program": "dft", "known_error": "In our tests on 74 crystals, 83 quadrupole couplings of various elements lay typically 10% from the measured ones, and within 25% four times in five, though small ones can be far off."}, "notes": ["The gradients are for atoms at rest. Vzz is the tensor's principal value of largest size. A coupling is the size of eQVzz/h, for the isotope's tabulated quadrupole moment Q (Stone, IAEA, INDC(NDS)-0833, 2021). A site's number counts its element's sites in the structure's order.", "Our tests had no ²H, and no ¹⁴N in a molecule. Where water or a CH₃, NH₃ or NH₄ group turns, a measured coupling is an average, and can be far smaller.", "The remaining notes are on the crystal's structure and ground state.", "In a crystal of molecules, the gap in r²SCAN+rVV10 was typically 35 to 45% narrower than by G₀W₀ in our tests."], "caution": "Some of these results are doubtful; see the notes after them.", "values": {"sites": {"C1": {"Vzz_1e21_V_per_m2": 3.11, "asymmetry": 0.25}, "C2": {"Vzz_1e21_V_per_m2": -2.95, "asymmetry": 0.44}, "C3": {"Vzz_1e21_V_per_m2": -2.4, "asymmetry": 0.88}, "C4": {"Vzz_1e21_V_per_m2": 3.01, "asymmetry": 0.21}, "C5": {"Vzz_1e21_V_per_m2": 1.27, "asymmetry": 0.41}, "C6": {"Vzz_1e21_V_per_m2": 2.22, "asymmetry": 0.38}, "C7": {"Vzz_1e21_V_per_m2": 3.0, "asymmetry": 0.29}, "C8": {"Vzz_1e21_V_per_m2": -3.31, "asymmetry": 0.16}, "C9": {"Vzz_1e21_V_per_m2": 2.57, "asymmetry": 0.24}, "C10": {"Vzz_1e21_V_per_m2": 0.62, "asymmetry": 0.91}, "H1": {"Vzz_1e21_V_per_m2": 2.73, "asymmetry": 0.06, "isotope": "2H", "quadrupole_coupling_size_MHz": 0.189, "highest_NQR_line_MHz": 0.144}, "H2": {"Vzz_1e21_V_per_m2": 2.82, "asymmetry": 0.06, "isotope": "2H", "quadrupole_coupling_size_MHz": 0.195, "highest_NQR_line_MHz": 0.149}, "H3": {"Vzz_1e21_V_per_m2": 2.78, "asymmetry": 0.03, "isotope": "2H", "quadrupole_coupling_size_MHz": 0.192, "highest_NQR_line_MHz": 0.145}, "H4": {"Vzz_1e21_V_per_m2": 2.9, "asymmetry": 0.1, "isotope": "2H", "quadrupole_coupling_size_MHz": 0.201, "highest_NQR_line_MHz": 0.156}, "H5": {"Vzz_1e21_V_per_m2": 2.87, "asymmetry": 0.07, "isotope": "2H", "quadrupole_coupling_size_MHz": 0.198, "highest_NQR_line_MHz": 0.152}, "H6": {"Vzz_1e21_V_per_m2": 2.8, "asymmetry": 0.04, "isotope": "2H", "quadrupole_coupling_size_MHz": 0.194, "highest_NQR_line_MHz": 0.147}, "H7": {"Vzz_1e21_V_per_m2": 2.78, "asymmetry": 0.03, "isotope": "2H", "quadrupole_coupling_size_MHz": 0.192, "highest_NQR_line_MHz": 0.146}, "N1": {"Vzz_1e21_V_per_m2": -8.69, "asymmetry": 0.01, "isotope": "14N", "quadrupole_coupling_size_MHz": 4.3, "highest_NQR_line_MHz": 3.23}, "N2": {"Vzz_1e21_V_per_m2": 10.2, "asymmetry": 0.18, "isotope": "14N", "quadrupole_coupling_size_MHz": 5.05, "highest_NQR_line_MHz": 4.02}, "N3": {"Vzz_1e21_V_per_m2": 1.61, "asymmetry": 0.51, "isotope": "14N", "quadrupole_coupling_size_MHz": 0.794, "highest_NQR_line_MHz": 0.697}, "N4": {"Vzz_1e21_V_per_m2": 4.58, "asymmetry": 0.1, "isotope": "14N", "quadrupole_coupling_size_MHz": 2.26, "highest_NQR_line_MHz": 1.75}, "Cl": {"Vzz_1e21_V_per_m2": 33.7, "asymmetry": 0.14, "Vzz_axis": "towards a neighbouring C", "isotope": "35Cl", "quadrupole_coupling_size_MHz": 66.5, "highest_NQR_line_MHz": 33.3}}}, "structure": {"cell": {"a": 6.675, "b": 7.499, "c": 9.811, "alpha": 76.19, "beta": 82.38, "gamma": 77.09}, "sites": [["C", "2i", 0.1553, 0.2583, 0.1484], ["C", "2i", 0.1806, 0.21, 0.7946], ["C", "2i", 0.1861, 0.1763, 0.0301], ["C", "2i", 0.1912, 0.148, 0.2798], ["C", "2i", 0.247, 0.018, 0.7986], ["C", "2i", 0.2517, 0.9783, 0.0503], ["C", "2i", 0.2566, 0.9511, 0.3011], ["C", "2i", 0.2824, 0.9013, 0.9283], ["C", "2i", 0.2842, 0.8693, 0.1865], ["C", "2i", 0.2977, 0.8355, 0.4454], ["H", "2i", 0.1016, 0.409, 0.1323], ["H", "2i", 0.1692, 0.2133, 0.3698], ["H", "2i", 0.1629, 0.8585, 0.5205], ["H", "2i", 0.2667, 0.9658, 0.703], ["H", "2i", 0.3323, 0.7188, 0.2005], ["H", "2i", 0.3388, 0.6863, 0.4462], ["H", "2i", 0.4256, 0.8726, 0.4849], ["N", "2i", 0.1508, 0.2902, 0.901], ["N", "2i", 0.349, 0.7064, 0.9482], ["N", "2i", 0.3924, 0.6444, 0.84], ["N", "2i", 0.4393, 0.5737, 0.7481], ["Cl", "2i", 0.1308, 0.3564, 0.6295]], "relaxed_in": "r²SCAN+rVV10", "starting_structure": "a measured one from the Crystallography Open Database"}, "ground_state": {"method": "r²SCAN+rVV10", "program": "dft", "energy_above_hull_meV_per_atom": 342, "magnetic_order": "none"}, "notes_on_the_results": {"notes": ["By Löwdin's projections, Cl's p orbital along the axis of Vzz holds 1.29 electrons, and the two across it 1.93 each on average. These counts move charge from anions to cations, so they compare only between sites with like neighbours, and to about 0.03 electron. In our tests such counts followed large changes of a gradient, but not always those of about 10%.", "Where the asymmetry is near 1, Vzz's sign and axis say little.", "The remaining notes are on the crystal's structure and ground state.", "Its volume ends 7% smaller than in the measured structure from which it began. The calculation leaves out thermal and zero-point expansion."]}, "run_times": {"this_property": ["r²SCAN+rVV10 single point with electric field gradients (44 atoms, 90 k-points): 17 s on 16 vCPUs (Intel Xeon).", "r²SCAN+rVV10 single point (44 atoms, 90 k-points): 41 s on 16 vCPUs (Intel Xeon).", "Together these used 15 vCPU-minutes."]}}